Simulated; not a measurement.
{"film": "Ir", "face": "Ir(111)", "precursor": "Ir(cod)Cp", "co_reactants": ["NH3"], "abbreviations": {"cod": "1,5-cyclooctadiene, C8H12", "CpH": "cyclopentadiene, C5H6", "Cp": "cyclopentadienyl, C5H5"}, "about": "A calculated cycle of thermal atomic layer deposition (ALD), in growth on one face of the film itself, so it says nothing of nucleation on another material. Its values are calculated, and use a measurement only where they say so. The precursor and the process may never have been tried, and volatility wasn't calculated. * marks an adsorbed species, (g) a gas and (s) a solid. Formulas show which atoms are joined, and no multiple bonds.", "caveat": "In rev-vdW-DF2's tests of this slab with Cl, CO and an adatom, a finer k-mesh than the energies' moved an energy of adsorption by up to 0.02 eV (1.0%), a wider cell (where the site was the same) by 0.05 eV (2.3%), and more held layers by 0.06 eV (2.9%), where the percentages are of those energies' mean size.", "series": ["Thermal ALD on Ir(111) with NH3, in which the metal's precursor changes", "Thermal ALD on Ir(111) from Ir(cod)Cp, in which the co-reactant changes", "Thermal ALD from Ir(cod)Cp and NH3, in which the film or its face changes"], "conditions": "Ir(cod)Cp at 10 Pa for 2 s, then NH3 at 100 Pa for 10 s, each followed by 5 s in vacuum.", "method": {"slab": "The slab was cut from the crystal at rev-vdW-DF2's lattice (a = 3.859 Å), and is 11.1 Å thick, with its lowest 67% of atoms held.", "dft": "Plane-wave PAW DFT in our DFT code. Each adsorbed fragment and each step was calculated alone on a slab about 11 to 14 Å wide. Learned potentials proposed poses and paths, and rev-vdW-DF2 gave the structures and the adsorbates' harmonic vibrations. r²SCAN+rVV10, optB88-vdW and RPBE are single points on those. optB88-vdW is close kin to rev-vdW-DF2, so their agreement shows little. RPBE has no dispersion, and can leave a molecule unbound on those structures, which acts as a false barrier to its landing, so its kinetics means little for bulky precursors.", "network": "The steps were listed by rule: the loss of each ligand, the scissions of small fragments, chosen transfers of H and of ligands, and the ways to volatile products. A step outside that list may be faster. A metal complex or silane that any of our cycles doses is taken only in the pose in which it lands, even where a step makes it on the face. Some have a form that is lower by 0.2 to about 2 eV, so such a step can be far too slow. A larger ligand breaks down only by the one or two routes that a rough search with the learned potential PET-MAD found easiest, and takes H in one order. That choice matters: for one Ru precursor, adding other cycles' carbon fragments cut the growth 7 to 600 times, and the precursor's own deposition thousands of times.", "rates": "Harmonic transition-state theory, on the adsorbates' own modes less a saddle's lowest, with those under 50 cm⁻¹ raised to that, and ideal gases with their full entropy. There's no tunnelling, and equivalent paths count once. Diffusion and a molecule's landing in its adsorbed state are assumed to have no barrier. An atom joins or leaves a solid, with no barrier, as a bare adatom. On a flat face a lone one usually lies well above the solid, so the last ligand may leave more easily at a real step or island. A metal atom can also do so with one of the face's O, as at a kink, and in a further run with one halogen. Either can give etching, which may or may not be real. Where DFT's layers of a compound film's own elements, or of Al or Zn, gather into islands, atoms also pass straight between those and the solids, which can speed etching as well as growth, though a step's values are a lone adatom's. Other atoms first have to leave theirs.", "simulation": "Our own mean-field rate equations, with 15 sites a nm² and nothing fitted to measurements, ran from the clean face for up to 100 cycles. Residues can go on building up for thousands, so even a growth that isn't marked as still changing may later fall, or stop. By-products never return, one with a metal, Si or B but no C or H leaves no faster than its vapour pressure in that functional allows (where it isn't also a reactant, and the calculated solids and 100 Pa of O2 can make it up; RPBE's is often many powers of ten above the others', and can give false etching), and the face keeps its structure. In a cycle, residues stay on top and block the face, and a solid that their chemical potentials favour is only noted. The precursor was also run by itself, on the steps that all its cycles on this face share, and once more with its metal's carbides, nitrides, oxides and phosphides free to grow and one atomic layer of the film within reach. Any carbon of its own can also become graphite, with no barrier, in a third such run, and in no other. In those three its own O, and its N except on a nitride, are crowded as its other fragments are. No other solid has a surface of its own, so the model can miss the growth of an oxide that ends a real window. The cycles ended sooner only where they repeated exactly, or were very slow to integrate. Any others are marked as still changing if their deposit varied by over 5% plus 0.005 atoms a nm² in the last 30, unless they swing. A swing's mean can depend on the time steps. Bare foreign adatoms that are under 1e-20 a site name no solid, unless the face also holds islands of them, or bare carbon chains.", "crowding": "A fragment's binding weakens as in DFT's layers of it, or of one with the same two or more atoms other than H, and steeply beyond the densest, which a small cell can make too sharp for a large ligand. Any other, and NH3, is raised by the layer's spreading pressure times its van der Waals footprint, and if it's volatile by at most its binding. Any attraction in DFT's layers is left out, unless single atoms gather into islands. A gas with a calculated vapour pressure counts as volatile above 1e-4 Pa, a sharp switch that can itself start or stop the growth. Only this cycle's own layers lend their curves, so another cycle on this face may crowd the same fragment differently. A molecule that may lie on top of the layer takes almost no room, so one that evaporates slowly can pile up past a layer. A metal complex's saddle is raised as its reactants are, and any other by the mean of its two sides. There are no hydrogen bonds between unlike species, so NH3 and H2O are hindered too much. In 5678 of our rev-vdW-DF2 calculations of a fragment or a saddle in a layer of another, made after this rule was chosen, the mean rise was 0.52 eV, and 0.80 eV by this rule, whose mean error was 0.50 eV (77% of the rises' mean size). 40% of those layers were of O, CO, Cl or F, and 75% on pure metals. A full layer can jam, since a step's products need their whole size in it, which can give a false lack of growth. Growth can be very sensitive to those sizes: making one residue 7% smaller cut one cycle's a hundredfold, and giving fragments that differ only in H their own sizes, in place of one, moved some onsets by over 200 K, in several functionals alike. The model also assumes that H crowds only H, that bare metal atoms crowd only each other, that a co-reactant's own O, N, halogen, Si, B, Al or Zn species crowd only each other (but for O beside a halide or oxide precursor), and that all the rest crowd each other. In DFT's layers those groups do crowd each other. The assumption stands in for a real layer's defects and for reactions on top of it, so the groups' amounts can add up to more than a real face holds. One further run has a single group. Where a layer was calculated in two cells, and its lone fragment binds more strongly in the wider one than in the narrower, that gain is left out, as is any smaller repulsion."}, "checks_against_measurements": ["This model missed our pass mark against published processes (70% of each outcome right, and temperatures within 50 K, better than guessing their median and 75% in order). So did an earlier version, whose cases guided its changes. It ran at its own doses, on flat faces, and is fitted to no case, but wasn't built blind to any. Growth counted, self-limited or not, at any temperature that the paper tried, unless one foreign solid stayed favoured. The figures are rev-vdW-DF2's. Its new cases are too few for a pass. Of 6 processes that grew the metal, it grew it in 3, but all of those are just old cases with one more dose. In 6 that grew an oxide or a nitride, it grew no metal, but nothing else either. For 7 precursors, its temperatures of decomposition were a mean 219 K from the published ones (42% of the absolute temperature; +162 K with its sign), or 120 K (23%; +40 K) if their carbon can become graphite, against 85 K for guessing their median. Many of the published ones are only upper bounds, and one is disputed. On the old cases, which are no test of the changes, it grew the metal in 19 of the 24 that did (RPBE in 4, and rev-vdW-DF2 in 2 if every adsorbate crowds every other), and wrongly in 3 of the 11 that didn't. It was off by 78 K (16%; +58 K) in 18 lowest reported temperatures of growth, against 47 K for guessing, and by 267 K (50%; +255 K) in 8 of decomposition, or 126 K (24%; +37 K) with graphite, against 86 K. Temperatures outside 50 to 650 °C count as those ends, and without graphite 9 of the 15 precursors didn't decompose below 650 °C. Most of the processes that grew the metal burn the ligands of Ru, Rh or Ir, and none confirms the model's growth from a chloride, or of a silicide or an aluminide.", "Against the tabulated enthalpies of 26 whole reactions of 12 precursors (halides, carbonyls and RuO₄), for each molecule of precursor, the mean absolute error was 1.57 eV (47% of the mean size) in rev-vdW-DF2, 1.59 (47%) in r²SCAN+rVV10, 1.94 (57%) in optB88-vdW and 1.76 (52%) in RPBE. Every one was too far uphill in every method, so the methods' spread doesn't show this error. VASP repeated three of them in all but RPBE, and was a further 0.05 to 0.36 eV uphill (2% to 13% of the error). In rev-vdW-DF2, 93 differences between them of over 0.3 eV (5.1 on average) were 15% off, and 95% had the right sign. So rev-vdW-DF2 missed our pass mark (0.5 eV and 15%). For 3 that burn two precursors' ligands, the mean absolute error was 5.53 eV (8.9% of the mean size) in rev-vdW-DF2, 4.46 (7.1%) in r²SCAN+rVV10, 5.67 (9.1%) in optB88-vdW and 4.88 (7.8%) in RPBE. So rev-vdW-DF2 missed our pass mark (the same).", "Against 15 barriers of small molecules on Ru, Rh, Ir and NiAl, derived from measurements (three are those of functionals that match molecular beams, one of them RPBE), the mean absolute error was 0.41 eV (46% of the mean size) in rev-vdW-DF2, 0.50 (55%) in r²SCAN+rVV10, 0.35 (39%) in optB88-vdW and 0.16 (18%) in RPBE. On average rev-vdW-DF2 put the 7 from the gas 0.56 eV (77%) too low, the 5 splittings on the surface 0.29 eV (31%) too low and the 3 recombinations 0.28 eV (22%) too high. In rev-vdW-DF2, 29 differences between them of over 0.2 eV (0.87 on average) were 58% off, and 86% had the right sign. So rev-vdW-DF2 missed our pass mark (0.2 eV and 25%, with differences under 50% off and 85% right in sign). RPBE met it. Trends between faces are barely tested. No measured case had a halogen, a precursor or a large ligand, or was on Mo or a silicide.", "Against 9 binding energies of H, O and small molecules on Ru, Rh and Ir, derived from measurements, the mean absolute error was 0.33 eV (29% of the mean size) in rev-vdW-DF2, 0.49 (43%) in r²SCAN+rVV10, 0.33 (29%) in optB88-vdW and 0.29 (25%) in RPBE. In rev-vdW-DF2, all of them were too strong. RPBE's error is mostly that of NH₃ and two alkanes, which it binds too weakly or not at all. In rev-vdW-DF2, 7 differences between them of over 0.2 eV (0.61 on average) were 25% off, and 100% had the right sign. So rev-vdW-DF2 missed our pass mark (0.2 eV and 25%, with differences under 50% off and 85% right in sign). Trends between faces are barely tested. No measured case had a halogen, a precursor or a large ligand, or was on Mo or a compound."], "this_network": {"fragments": 79, "steps": {"with a saddle": 104, "with no saddle on their lowest proposed path": 1, "with an estimated top": 3}, "layers": 14}, "how_steps_are_given": "Each functional's list is the reaction energy and the barrier (electronic, in eV), and log10 of the rate constant per second at 200, 300 and 400 °C. All are for the bare face, and count from reactants that lie apart, so crowding changes them. A rate is the constant times each reactant's coverage, and a landing's is for one site at its dose's pressure. The bonds and the prefactor are rev-vdW-DF2's, and the prefactor goes with the electronic barrier at 300 °C. The lists of fastest steps rank only scissions, chosen transfers and desorption, and not additions or most other reverse steps, which may be faster.", "cycle": {"simulation": "rev-vdW-DF2's at 450 °C", "outcome": "self-limited growth", "its last cycle's balance for each Ir atom, to two figures, without traces but with side reactions, which an endless supply of gas can make huge": "Ir(cod)Cp(g) + 58 NH3(g) → Ir(s) + 13 HCN(g) + 89 H2(g) + 22 N2(g)", "route": "One closed route along that cycle's net flows, for one unit of Ir. Others run beside it, so its net reaction needn't be the balance.", "net": {"reaction": "Ir(cod)Cp(g) + 13 NH3(g) → Ir(s) + 13 HCN(g) + 43/2 H2(g)", "electronic energy, and free energy at 200, 300 and 400 °C with each gas at 1 bar, in eV": {"rev-vdW-DF2": [27.4, 9.03, 6.24, 3.4], "r²SCAN+rVV10": [30.56, 12.19, 9.4, 6.55], "optB88-vdW": [25.93, 7.56, 4.77, 1.93], "RPBE": [25.43, 7.06, 4.27, 1.42]}, "agreement": "The functionals agree on the sign at 300 °C, where they differ by up to 5.13 eV, or 83% of its mean size.", "by_other_methods": {"about": "Enthalpy at 298 K, partly from measurement. The gases and the solid's free atoms are in each method, in Gaussians, with rev-vdW-DF2's vibrations. The atoms condense by their elements' measured enthalpies of sublimation (CRC Handbook, 2000), and a compound forms from its elements in rev-vdW-DF2. It has no spin–orbit coupling, whose lowering of a heavy atom would put deposition further downhill. No rate or simulation uses it. Against the tabulated enthalpies of 12 reductions of gaseous halides and oxides by H₂, the mean absolute error was 0.46 eV (20% of the mean size) in ωB97M-V, 0.55 (23%) in ωB97M(2) and 0.35 (15%) in CCSD(T). So ωB97M-V missed our pass mark (0.5 eV and 15%). On the 26 reactions by which the slabs' methods were checked, the mean absolute error was 0.72 eV (21% of the mean size) in ωB97M-V, 0.85 (25%) in ωB97M(2) and 0.32 (9.4%) in CCSD(T). On the 3 that burn ligands, the mean absolute error was 1.68 eV (2.7% of the mean size) in ωB97M-V, 1.68 (2.7%) in ωB97M(2) and 0.32 (2.1%) in CCSD(T) (on the 1 that gave a value). No scored case had Rh or Ir.", "enthalpy_at_25_°C_eV": {"CCSD(T)": 21.86, "ωB97M-V": 23.49, "ωB97M(2)": 23.16}}}, "doses": [{"dose": "Ir(cod)Cp", "sum": "Ir(cod)Cp(g) → Ir(s) + CCHCHCHC* + 2 CCHCHC* + 5 H2(g)", "steps": [{"step": "Ir(cod)Cp(g) → Ir(cod)(Cp)*", "rev-vdW-DF2": [-1.22, 0.0, 3.6, 3.6, 3.5], "r²SCAN+rVV10": [-1.56, 0.0, 3.6, 3.6, 3.5], "optB88-vdW": [-1.28, 0.0, 3.6, 3.6, 3.5], "RPBE": [0.5, 0.5, -6.6, -5.7, -4.9]}, {"step": "Ir(cod)(Cp)* → Ir(cyclo[CCHCHCHCH])(cod)* + H*", "rev-vdW-DF2": [-2.82, 0.0, 12.9, 12.8, 12.8], "r²SCAN+rVV10": [-3.14, 0.0, 13.0, 12.9, 12.9], "optB88-vdW": [-2.65, 0.01, 12.8, 12.8, 12.8], "RPBE": [-1.84, 0.04, 12.5, 12.5, 12.6], "bonds_at_the_saddle": "C–H 1.34 Å", "log10_prefactor": 12.9}, {"step": "Ir(cyclo[CCHCHCHCH])(cod)* → Ir(cod)* + cyclo[CCHCHCHCH]*", "rev-vdW-DF2": [0.53, 0.65, 6.7, 7.9, 8.7], "r²SCAN+rVV10": [0.52, 0.68, 6.4, 7.7, 8.5], "optB88-vdW": [0.52, 0.54, 7.9, 8.8, 9.5], "RPBE": [0.31, 0.46, 8.7, 9.6, 10.1], "bonds_at_the_saddle": "Ir–C 2.81 Å", "log10_prefactor": 13.6}, {"step": "Ir(cod)* → Ir(cyclo[CCH2CH2CHCHCH2CH2CH])* + H*", "rev-vdW-DF2": [-0.17, 0.68, 6.3, 7.3, 8.0], "r²SCAN+rVV10": [-0.32, 0.57, 7.5, 8.2, 8.8], "optB88-vdW": [-0.05, 0.84, 4.6, 5.8, 6.7], "RPBE": [0.31, 1.16, 1.1, 3.0, 4.3], "bonds_at_the_saddle": "C–H 1.44 Å", "log10_prefactor": 13.2}, {"step": "Ir(cyclo[CCH2CH2CHCHCH2CH2CH])* → Ir* + cyclo[CCH2CH2CHCHCH2CH2CH]*", "note": "Its top is the highest of several saddles.", "rev-vdW-DF2": [1.13, 1.83, -5.1, -1.8, 0.5], "r²SCAN+rVV10": [1.2, 1.95, -6.4, -2.9, -0.4], "optB88-vdW": [1.15, 1.72, -4.0, -0.9, 1.3], "RPBE": [1.54, 1.99, -6.8, -3.2, -0.7], "bonds_at_the_saddle": "Ir–C 2.68 Å", "log10_prefactor": 14.2}, {"step": "cyclo[CCH2CH2CHCHCH2CH2CH]* → cyclo[CCH2CH2CHCCH2CH2CH]* + H*", "rev-vdW-DF2": [-0.47, 0.14, 12.6, 12.7, 12.7], "r²SCAN+rVV10": [-0.57, 0.07, 13.0, 13.1, 13.1], "optB88-vdW": [-0.37, 0.25, 11.4, 11.7, 11.8], "RPBE": [-0.28, 0.3, 10.9, 11.2, 11.5], "bonds_at_the_saddle": "C–H 1.40 Å", "log10_prefactor": 13.9}, {"step": "cyclo[CCH2CH2CHCCH2CH2CH]* → cyclo[CCH2CH2CHCCHCH2CH]* + H*", "rev-vdW-DF2": [-0.38, 0.32, 10.5, 11.0, 11.3], "r²SCAN+rVV10": [-0.43, 0.3, 10.7, 11.1, 11.4], "optB88-vdW": [-0.33, 0.41, 9.6, 10.2, 10.7], "RPBE": [-0.3, 0.4, 9.7, 10.3, 10.7], "bonds_at_the_saddle": "C–H 1.51 Å", "log10_prefactor": 13.8}, {"step": "cyclo[CCH2CH2CHCCHCH2CH]* → cyclo[CCCH2CH2CCHCH2CH]* + H*", "rev-vdW-DF2": [-0.29, 0.32, 10.6, 11.1, 11.4], "r²SCAN+rVV10": [-0.42, 0.21, 11.7, 12.0, 12.2], "optB88-vdW": [-0.24, 0.41, 9.7, 10.3, 10.8], "RPBE": [-0.27, 10.2, 10.8, 11.2], "bonds_at_the_saddle": "C–H 1.46 Å", "log10_prefactor": 13.9}, {"step": "cyclo[CCCH2CH2CCHCH2CH]* → cyclo[CCCH2CH2CCCH2CH]* + H*", "rev-vdW-DF2": [-0.07, 0.69, 6.9, 8.0, 8.8], "r²SCAN+rVV10": [-0.18, 0.62, 7.6, 8.6, 9.3], "optB88-vdW": [-0.02, 0.77, 6.0, 7.3, 8.2], "RPBE": [-0.04, 0.74, 6.3, 7.5, 8.4], "bonds_at_the_saddle": "C–H 1.39 Å", "log10_prefactor": 14.0}, {"step": "cyclo[CCCH2CH2CCCH2CH]* → CCH2CH2CCCH2CHC*", "rev-vdW-DF2": [-0.8, 1.03, 2.8, 4.6, 5.9], "r²SCAN+rVV10": [-0.93, 1.01, 2.9, 4.7, 6.0], "optB88-vdW": [-0.78, 1.07, 2.3, 4.3, 5.6], "RPBE": [-0.93, 1.03, 2.8, 4.6, 5.9], "bonds_at_the_saddle": "C–C 1.93 Å", "log10_prefactor": 13.6}, {"step": "CCH2CH2CCCH2CHC* → CCH2CH2CCCHCHC* + H*", "rev-vdW-DF2": [0.07, 1.09, 3.6, 5.4, 6.6], "r²SCAN+rVV10": [0.11, 1.2, 2.4, 4.3, 5.7], "optB88-vdW": [0.02, 1.11, 3.4, 5.1, 6.4], "RPBE": [0.02, 1.12, 3.2, 5.0, 6.3], "bonds_at_the_saddle": "C–H 1.46 Å", "log10_prefactor": 14.9}, {"step": "CCH2CH2CCCHCHC* → CCH2CH2C* + CCHCHC*", "rev-vdW-DF2": [-0.35, 1.54, -2.4, 0.3, 2.3], "r²SCAN+rVV10": [-0.51, 1.61, -3.2, -0.3, 1.7], "optB88-vdW": [-0.17, 1.6, -3.1, -0.3, 1.8], "RPBE": [-0.23, 1.59, -3.0, -0.1, 1.9], "bonds_at_the_saddle": "C–C 1.94 Å", "log10_prefactor": 13.9}, {"step": "cyclo[CCHCHCHCH]* → CHCHCHCHC*", "rev-vdW-DF2": [-0.77, 0.88, 4.1, 5.6, 6.8], "r²SCAN+rVV10": [-0.87, 0.86, 4.3, 5.9, 7.0], "optB88-vdW": [-0.73, 0.92, 3.6, 5.3, 6.5], "RPBE": [-0.75, 0.9, 3.9, 5.5, 6.7], "bonds_at_the_saddle": "C–C 2.00 Å", "log10_prefactor": 13.4}, {"step": "CHCHCHCHC* → CCHCHCHC* + H*", "rev-vdW-DF2": [-0.17, 0.52, 9.1, 9.9, 10.5], "r²SCAN+rVV10": [-0.21, 0.49, 9.4, 10.2, 10.7], "optB88-vdW": [-0.2, 0.55, 8.8, 9.7, 10.3], "RPBE": [-0.25, 0.49, 9.4, 10.1, 10.7], "bonds_at_the_saddle": "C–H 1.32 Å", "log10_prefactor": 14.4}, {"step": "CCH2CH2C* → CCH2CHC* + H*", "rev-vdW-DF2": [0.28, 0.99, 3.7, 5.4, 6.5], "r²SCAN+rVV10": [0.16, 0.93, 4.4, 5.9, 6.9], "optB88-vdW": [0.35, 1.08, 2.8, 4.6, 5.9], "RPBE": [0.43, 1.15, 2.1, 4.0, 5.3], "bonds_at_the_saddle": "C–H 1.63 Å", "log10_prefactor": 14.1}, {"step": "CCH2CHC* → CCHCHC* + H*", "rev-vdW-DF2": [-0.14, 0.8, 5.8, 7.1, 8.0], "r²SCAN+rVV10": [-0.23, 0.75, 6.4, 7.6, 8.4], "optB88-vdW": [-0.08, 0.9, 4.8, 6.2, 7.3], "RPBE": [-0.02, 0.93, 4.5, 6.0, 7.0], "bonds_at_the_saddle": "C–H 1.47 Å", "log10_prefactor": 14.1}, {"step": "2 H* → H2*", "times": "5", "rev-vdW-DF2": [0.96, 1.01, 4.0, 6.0, 7.3], "r²SCAN+rVV10": [1.18, 1.19, 2.2, 4.4, 6.0], "optB88-vdW": [0.88, 0.95, 4.7, 6.5, 7.8], "RPBE": [0.77, 0.93, 4.9, 6.7, 7.9], "bonds_at_the_saddle": "H–H 0.76 Å", "log10_prefactor": 14.9}, {"step": "H2* → H2(g)", "times": "5", "rev-vdW-DF2": [0.05, 0.05, 11.1, 11.0, 11.0], "r²SCAN+rVV10": [0.06, 0.06, 11.0, 10.9, 10.9], "optB88-vdW": [0.06, 0.06, 11.0, 10.9, 10.9], "RPBE": [-0.02, 0.0, 11.8, 11.6, 11.5], "log10_prefactor": 11.4}, {"step": "Ir* → Ir(s)", "reaction_energy_eV": {"rev-vdW-DF2": -1.83, "r²SCAN+rVV10": -1.93, "optB88-vdW": -1.73, "RPBE": -1.72}}]}, {"dose": "NH3", "sum": "CCHCHCHC* + 2 CCHCHC* + 13 NH3(g) → 13 HCN(g) + 33/2 H2(g)", "steps": [{"step": "CCHCHCHC* → CHCHCHC* + C*", "rev-vdW-DF2": [0.59, 1.66, -4.9, -1.9, 0.2], "r²SCAN+rVV10": [0.45, 1.64, -4.8, -1.8, 0.3], "optB88-vdW": [0.71, 1.67, -5.1, -2.1, 0.1], "RPBE": [0.73, 1.72, -5.6, -2.5, -0.3], "bonds_at_the_saddle": "C–C 2.58 Å", "log10_prefactor": 12.6}, {"step": "CHCHCHC* → CCHCHC* + H*", "rev-vdW-DF2": [-0.28, 0.32, 11.0, 11.4, 11.7], "r²SCAN+rVV10": [0.27, 11.6, 11.9, 12.1], "optB88-vdW": [-0.21, 0.43, 9.9, 10.5, 11.0], "RPBE": [-0.22, 0.39, 10.3, 10.8, 11.2], "bonds_at_the_saddle": "C–H 1.46 Å", "log10_prefactor": 14.3}, {"step": "CCHCHC* → CHCHC* + C*", "times": "3", "rev-vdW-DF2": [0.53, 1.65, -3.9, -0.9, 1.2], "r²SCAN+rVV10": [0.42, 1.69, -4.3, -1.3, 0.9], "optB88-vdW": [0.54, 1.65, -4.0, -0.9, 1.2], "RPBE": [0.57, 1.69, -4.3, -1.2, 0.9], "bonds_at_the_saddle": "C–C 2.13 Å", "log10_prefactor": 13.6}, {"step": "CHCHC* → CHC* + CH*", "times": "3", "rev-vdW-DF2": [0.0, 1.27, 0.6, 2.9, 4.5], "r²SCAN+rVV10": [-0.08, 1.32, 0.2, 2.5, 4.1], "optB88-vdW": [0.05, 1.3, 0.4, 2.7, 4.3], "RPBE": [0.01, 1.29, 0.5, 2.8, 4.4], "bonds_at_the_saddle": "C–C 2.00 Å", "log10_prefactor": 14.1}, {"step": "NH3(g) → NH3*", "times": "13", "rev-vdW-DF2": [-1.3, 0.0, 5.3, 5.2, 5.2], "r²SCAN+rVV10": [-1.48, 0.0, 5.3, 5.2, 5.2], "optB88-vdW": [-1.28, 0.0, 5.3, 5.2, 5.2], "RPBE": [-0.74, 0.0, 5.3, 5.2, 5.2]}, {"step": "CHC* → CH* + C*", "times": "3", "rev-vdW-DF2": [-0.72, 0.72, 5.1, 6.4, 7.3], "r²SCAN+rVV10": [-0.79, 0.73, 5.1, 6.4, 7.3], "optB88-vdW": [-0.68, 0.74, 5.0, 6.3, 7.2], "RPBE": [-0.65, 0.76, 4.8, 6.1, 7.1], "bonds_at_the_saddle": "C–C 2.29 Å", "log10_prefactor": 12.8}, {"step": "NH3* → NH2* + H*", "times": "13", "rev-vdW-DF2": [0.3, 1.32, 0.7, 2.7, 4.2], "r²SCAN+rVV10": [0.25, 1.41, -0.3, 2.0, 3.6], "optB88-vdW": [0.33, 1.33, 0.5, 2.6, 4.1], "RPBE": [0.44, 1.38, 0.0, 2.2, 3.8], "bonds_at_the_saddle": "N–H 1.66 Å", "log10_prefactor": 14.3}, {"step": "NH2* → NH* + H*", "times": "13", "rev-vdW-DF2": [-0.21, 1.04, 3.8, 5.5, 6.6], "r²SCAN+rVV10": [-0.25, 1.05, 3.7, 5.4, 6.6], "optB88-vdW": [-0.19, 1.1, 3.2, 5.0, 6.2], "RPBE": [-0.15, 1.13, 2.9, 4.7, 6.0], "bonds_at_the_saddle": "N–H 1.36 Å", "log10_prefactor": 14.6}, {"step": "CH* → C* + H*", "times": "6", "rev-vdW-DF2": [0.47, 1.1, 2.6, 4.5, 5.8], "r²SCAN+rVV10": [0.37, 1.05, 3.2, 4.9, 6.2], "optB88-vdW": [0.5, 1.17, 1.9, 3.9, 5.3], "RPBE": [0.54, 1.17, 1.9, 3.9, 5.3], "bonds_at_the_saddle": "C–H 1.53 Å", "log10_prefactor": 14.2}, {"step": "NH* → H* + N*", "times": "13", "rev-vdW-DF2": [0.21, 1.19, 2.1, 4.1, 5.5], "r²SCAN+rVV10": [0.14, 1.21, 2.0, 4.0, 5.4], "optB88-vdW": [0.23, 1.24, 1.6, 3.7, 5.1], "RPBE": [0.23, 1.2, 2.1, 4.1, 5.5], "bonds_at_the_saddle": "N–H 1.41 Å", "log10_prefactor": 14.6}, {"step": "C* + N* → CN*", "times": "13", "rev-vdW-DF2": [0.52, 2.03, -7.8, -4.0, -1.4], "r²SCAN+rVV10": [0.6, 2.18, -9.3, -5.3, -2.5], "optB88-vdW": [0.37, 2.03, -7.7, -4.0, -1.4], "RPBE": [0.28, 1.96, -7.0, -3.4, -0.8], "bonds_at_the_saddle": "C–N 1.79 Å", "log10_prefactor": 13.8}, {"step": "CN* + H* → HCN*", "times": "13", "rev-vdW-DF2": [-0.1, 0.95, 2.7, 4.4, 5.6], "r²SCAN+rVV10": [0.01, 1.07, 1.4, 3.3, 4.7], "optB88-vdW": [-0.05, 1.04, 1.8, 3.6, 4.9], "RPBE": [-0.02, 1.02, 2.0, 3.8, 5.1], "bonds_at_the_saddle": "C–H 1.32 Å", "log10_prefactor": 12.8}, {"step": "HCN* → HCN(g)", "times": "13", "rev-vdW-DF2": [1.42, 1.42, 2.4, 5.0, 6.7], "r²SCAN+rVV10": [1.67, 1.67, -0.2, 2.8, 4.9], "optB88-vdW": [1.27, 1.27, 3.9, 6.2, 7.8], "RPBE": [0.67, 0.67, 10.3, 11.5, 12.3], "log10_prefactor": 17.4}, {"step": "2 H* → H2*", "times": "33/2", "values": "as above"}, {"step": "H2* → H2(g)", "times": "33/2", "values": "as above"}]}]}, "competing_reactions": {"fastest_steps_of_each_reactant_and_ligand": {"Ir(cod)(Cp)*": [{"step": "Ir(cod)(Cp)* → Ir(cyclo[CCHCHCHCH])(cod)* + H*", "values": "as above"}, {"step": "Ir(cod)(Cp)* → Ir(cyclo[CCH2CH2CHCHCH2CH2CH])(Cp)* + H*", "rev-vdW-DF2": [-2.67, 9.7, 10.1, 10.4], "r²SCAN+rVV10": [-3.0, 0.2, 11.5, 11.6, 11.6], "optB88-vdW": [-2.5, 0.62, 7.0, 7.9, 8.5], "RPBE": [-1.42, 1.46, -2.0, 0.5, 2.2], "bonds_at_the_saddle": "C–H 1.35 Å", "log10_prefactor": 13.3}, {"step": "Ir(cod)(Cp)* → Ir(cod)Cp(g)", "rev-vdW-DF2": [1.22, 1.22, 4.9, 7.2, 8.8], "r²SCAN+rVV10": [1.56, 1.56, 1.3, 4.2, 6.2], "optB88-vdW": [1.28, 1.28, 4.2, 6.6, 8.3], "RPBE": [-0.5, 0.0, 13.0, 13.1, 13.1], "log10_prefactor": 17.9}], "NH3*": [{"step": "NH3* → NH3(g)", "rev-vdW-DF2": [1.3, 1.3, 2.8, 4.9, 6.5], "r²SCAN+rVV10": [1.48, 1.48, 0.9, 3.4, 5.2], "optB88-vdW": [1.28, 1.28, 3.1, 5.2, 6.7], "RPBE": [0.74, 0.74, 8.8, 9.9, 10.7], "log10_prefactor": 16.4}, {"step": "NH3* + NH* → 2 NH2*", "rev-vdW-DF2": [0.52, 1.02, 2.5, 4.2, 5.4], "r²SCAN+rVV10": [0.5, 1.08, 2.0, 3.7, 5.0], "optB88-vdW": [0.53, 1.02, 2.5, 4.2, 5.4], "RPBE": [0.59, 1.04, 2.4, 4.1, 5.3], "bonds_at_the_saddle": "N–H 1.23 Å, H–N 1.35 Å", "log10_prefactor": 13.2}, {"step": "NH3* + N* → NH2* + NH*", "rev-vdW-DF2": [0.1, 1.17, 1.1, 3.0, 4.4], "r²SCAN+rVV10": [0.11, 1.29, -0.1, 2.0, 3.5], "optB88-vdW": [0.1, 1.14, 1.4, 3.2, 4.6], "RPBE": [0.21, 1.19, 0.9, 2.8, 4.2], "bonds_at_the_saddle": "N–H 1.16 Å, N–H 1.60 Å", "log10_prefactor": 13.3}, {"step": "NH3* → NH2* + H*", "values": "as above"}], "cod*": [{"step": "cod* → cyclo[CCH2CH2CHCHCH2CH2CH]* + H*", "rev-vdW-DF2": [-0.43, 0.13, 12.6, 12.6, 12.6], "r²SCAN+rVV10": [-0.46, 0.09, 13.0, 12.9, 12.9], "optB88-vdW": [-0.35, 0.25, 11.3, 11.5, 11.7], "RPBE": [-0.35, 0.22, 11.5, 11.8, 11.9], "bonds_at_the_saddle": "C–H 1.46 Å", "log10_prefactor": 13.7}, {"step": "cod* → cod(g)", "rev-vdW-DF2": [2.07, 2.07, -2.9, 0.9, 3.6], "r²SCAN+rVV10": [2.54, 2.54, -7.9, -3.2, 0.1], "optB88-vdW": [1.95, 1.95, -1.6, 2.0, 4.5], "RPBE": [-0.05, 0.0, 13.0, 13.1, 13.1], "log10_prefactor": 19.2}], "(Cp)*": [{"step": "(Cp)* → cyclo[CCHCHCHCH]* + H*", "rev-vdW-DF2": [0.6, 1.15, 2.8, 4.7, 6.0], "r²SCAN+rVV10": [0.56, 1.15, 2.8, 4.7, 6.0], "optB88-vdW": [0.66, 1.21, 2.1, 4.1, 5.6], "RPBE": [0.68, 1.21, 2.2, 4.2, 5.6], "bonds_at_the_saddle": "C–H 1.57 Å", "log10_prefactor": 14.8}, {"step": "(Cp)* → CHCHCHCHCH*", "rev-vdW-DF2": [0.11, 1.13, 1.6, 3.7, 5.1], "r²SCAN+rVV10": [0.09, 1.17, 1.3, 3.4, 4.8], "optB88-vdW": [0.15, 1.19, 1.0, 3.2, 4.7], "RPBE": [0.19, 1.21, 0.9, 3.0, 4.5], "bonds_at_the_saddle": "C–C 2.02 Å", "log10_prefactor": 13.6}]}, "the_precursor_alone": {"about": "One dose and purge of the precursor on the clean face at 400 °C, in rev-vdW-DF2's simulation.", "gases_given_off_less_taken_up_per_nm2": {"H2(g)": 7.1, "Ir(cod)Cp(g)": -1.4}, "left_on_each_nm2": {"CCHCHC*": 2.6, "CCHCHCHC*": 1.4, "CCH2CH2CCCHCHC*": 0.14}, "one_of_its_routes": "Ir(cod)Cp(g) → Ir(s) + CCHCHCHC* + 2 CCHCHC* + 5 H2(g)", "steps": [{"step": "Ir(cod)Cp(g) → Ir(cod)(Cp)*", "values": "as above"}, {"step": "Ir(cod)(Cp)* → Ir(cyclo[CCHCHCHCH])(cod)* + H*", "values": "as above"}, {"step": "Ir(cyclo[CCHCHCHCH])(cod)* → Ir(cod)* + cyclo[CCHCHCHCH]*", "values": "as above"}, {"step": "Ir(cod)* → Ir(cyclo[CCH2CH2CHCHCH2CH2CH])* + H*", "values": "as above"}, {"step": "Ir(cyclo[CCH2CH2CHCHCH2CH2CH])* → Ir* + cyclo[CCH2CH2CHCHCH2CH2CH]*", "values": "as above"}, {"step": "cyclo[CCH2CH2CHCHCH2CH2CH]* → cyclo[CCH2CH2CHCCH2CH2CH]* + H*", "values": "as above"}, {"step": "cyclo[CCH2CH2CHCCH2CH2CH]* → cyclo[CCH2CH2CHCCHCH2CH]* + H*", "values": "as above"}, {"step": "cyclo[CCH2CH2CHCCHCH2CH]* → cyclo[CCCH2CH2CCHCH2CH]* + H*", "values": "as above"}, {"step": "cyclo[CCCH2CH2CCHCH2CH]* → cyclo[CCCH2CH2CCCH2CH]* + H*", "values": "as above"}, {"step": "cyclo[CCCH2CH2CCCH2CH]* → CCH2CH2CCCH2CHC*", "values": "as above"}, {"step": "CCH2CH2CCCH2CHC* → CCH2CH2CCCHCHC* + H*", "values": "as above"}, {"step": "CCH2CH2CCCHCHC* → CCH2CH2C* + CCHCHC*", "values": "as above"}, {"step": "cyclo[CCHCHCHCH]* → CHCHCHCHC*", "values": "as above"}, {"step": "CHCHCHCHC* → CCHCHCHC* + H*", "values": "as above"}, {"step": "CCH2CH2C* → CCH2CHC* + H*", "values": "as above"}, {"step": "CCH2CHC* → CCHCHC* + H*", "values": "as above"}, {"step": "2 H* → H2*", "times": "5", "values": "as above"}, {"step": "H2* → H2(g)", "times": "5", "values": "as above"}, {"step": "Ir* → Ir(s)", "values": "as above"}]}, "by_thermodynamics": {"about": "Each reactant's most favourable overall reaction by itself or with the film, whatever its rate, among the calculated solids and this network's gases, by rev-vdW-DF2's free energy at 300 °C.", "Ir(cod)Cp": {"reaction": "Ir(cod)Cp(g) → Ir(s) + 35/4 C(s) + 17/4 CH4(g)", "electronic energy, and free energy at 200, 300 and 400 °C with each gas at 1 bar, in eV": {"rev-vdW-DF2": [-5.72, -8.02, -8.45, -8.87], "r²SCAN+rVV10": [-5.9, -8.21, -8.64, -9.05], "optB88-vdW": [-5.9, -8.2, -8.63, -9.05], "RPBE": [-4.98, -7.28, -7.71, -8.12]}, "agreement": "The functionals agree on the sign at 300 °C, where they differ by up to 0.93 eV, or 11% of its mean size."}, "NH3": {"reaction": "NH3(g) → 3/2 H2(g) + 1/2 N2(g)", "electronic energy, and free energy at 200, 300 and 400 °C with each gas at 1 bar, in eV": {"rev-vdW-DF2": [0.84, -0.01, -0.12, -0.24], "r²SCAN+rVV10": [0.99, 0.14, 0.03, -0.09], "optB88-vdW": [0.77, -0.08, -0.19, -0.31], "RPBE": [0.8, -0.05, -0.16, -0.28]}, "agreement": "The functionals disagree on the sign at 300 °C, where they differ by up to 0.22 eV, or 176% of its mean size."}}, "decomposition_in_the_gas": {"method": "Single points in Gaussian bases in our DFT code, on PBE0-D3(BJ) structures, for the single steps that a search with the learned potential OrbMol-v2 found likeliest. Saddles have transition-state theory's rates, and bonds that break without one a ceiling, from rejoining at every collision. The rates are for 10 Pa of the vapour in 100 Pa of N2, and are forward ones alone, so less is lost where the products rejoin. Surfaces, chains and routes of several steps aren't counted, and can be far faster. Against 5 measured rates of silanes' and aluminium alkyls' eliminations at high pressure, the rates were off by a mean factor of 18.1 in ωB97M-V, 19.8 in PBE0-D3(BJ) and 86.0 in r²SCAN-D4. As free-energy barriers, in ωB97M-V, 8 differences between them of over 0.2 eV (0.68 on average) were 29% off, and 100% had the right sign. So ωB97M-V missed our pass mark (tenfold, with differences under 50% off and 85% right in sign). No transition metal's rate was checked, nor the slowing at low pressure. These rates aren't in the simulation.", "Ir(cod)Cp": {"fastest_at_400_°C": "Ir(cod)Cp → Ir(cyclo[CH2CH2CHCHCH2CHCHCH])Cp + H", "doubts": ["A cyclic diene can pass its hydrogens to the metal and on to another ligand, or lose them as H2, in several steps, which the total lacks."], "log10 of a ceiling on the calculated channels' forward rate per second at 200, 300 and 400 °C": {"ωB97M-V": [-25.0, -17.6, -12.3], "PBE0-D3(BJ)": [-23.2, -16.1, -11.0], "r²SCAN-D4": [-22.3, -15.3, -10.4], "ωB97M(2)": [-25.1, -17.7, -12.4]}}, "NH3": {"fastest_at_400_°C": "NH3 → NH2 + H", "log10 of a ceiling on the calculated channels' forward rate per second at 200, 300 and 400 °C": {"ωB97M-V": [-38.2, -29.6, -23.6], "PBE0-D3(BJ)": [-36.8, -28.6, -22.7], "r²SCAN-D4": [-36.3, -28.1, -22.3], "ωB97M(2)": [-38.4, -29.8, -23.8], "CCSD(T)": [-37.9, -29.4, -23.5]}}}}, "simulated_growth": {"about": "Simulated every 25 °C. Growth is the metal's atoms a nm² in the last cycle, and counts from 0.15. It's unlimited, as in chemical vapour deposition, if it's over 30 or if a dose of the precursor by itself still deposits over a quarter as much after 200 to 1,900 s of it, on the shared steps, which lack any traps or routes that this cycle's add. That deposit may then still be changing, by tenfold or more. What one reactant deposits otherwise is named at about that share, and etching is a net loss of the metal. Such rates assume an endless supply of gas. Self-limited growth needn't be saturated, since the cycle may clear the residues that stop a reactant by itself. A window is where growth is self-limited, the metal's share of the deposit is within 9 at.% of the film's, the precursor doesn't go on depositing with its residues, and no foreign solid is named. One is named only if it's favoured at the end of every dose (in unlimited growth, of the precursor's), among the elements and the incomplete set of compounds, nearly all binary, that were calculated. The face also has to hold over one atom a nm² of each of its foreign elements, even if only in whole ligands, so a solid may be favoured within a window too. Of several, the one that gains most for each of its atoms is named, though another may be more stable. Where the cycles swing, and no solid passes that test in all of them, one that passes it in over half of them is named. All four functionals put every checked deposition from a halide, a carbonyl or RuO4 too far uphill, by about half of its enthalpy's mean size, so a lack of growth, or etching, may be false even where they agree.", "doubt": "The precursor's carbon has no sink in the model's main runs, so any that stays shuts the face, and limits the growth by assumption. A lack of deposition by the precursor alone, or a window's upper end, is therefore no sign that it's stable. In the other limit, if its carbon can also become graphite with no barrier, which may be too easy, the precursor alone first goes on depositing at 450 °C in rev-vdW-DF2. Only bare C atoms and chains become graphite, so any other fragments can jam the face, and delay that by over 100 K. At 500 °C in r²SCAN+rVV10 the cycles don't settle, but swing, and their mean is given. Such swings need the model's uniform layer, and may not be real.", "rev-vdW-DF2": {"outcomes": {"50 to 75 °C": "no growth of Ir", "100 to 425 °C": "no growth of Ir, with solid C favoured", "450 to 650 °C": "self-limited growth"}, "°C": [100, 150, 200, 250, 300, 350, 400], "Ir in a cycle": [0, 0, 0, 0.0054, 0, 0, 0], "Ir from the precursor alone, with no sink for its carbon": [0, 0, 0, 0.0053, 0.0059, 0, 0], "Ir from the precursor alone, if its residues can form solids, and its carbon graphite, with no barrier": [0, 0, 0, 0.0053, 0.0059, 0, 0], "C left in broken ligands by its first dose": [8.3, 8.4, 8.6, 11, 17, 19, 19], "at_400_°C_where_the_cycles_give_no_growth": {"left_on_each_nm2": {"N*": 4.4, "CCHCHC*": 3.1, "CCHCHCHC*": 1.1, "CCH2CH2CCCHCHC*": 0.091}}}, "r²SCAN+rVV10": {"outcomes": {"50 to 75 °C": "no growth of Ir", "100 to 475 °C": "no growth of Ir, with solid C favoured", "500 to 650 °C": "self-limited growth"}, "°C": [100, 150, 200, 250, 300, 350, 400], "Ir in a cycle": [0, 0, 0, 0, 0, 0, 0], "Ir from the precursor alone, with no sink for its carbon": [0, 0, 0, 0, 0.0072, 0, 0], "Ir from the precursor alone, if its residues can form solids, and its carbon graphite, with no barrier": [0, 0, 0, 0, 0.0072, 0, 0], "where_the_layer_swings_from_cycle_to_cycle_so_that_the_last_ones'_mean_is_given": "475 to 500 °C", "C left in broken ligands by its first dose": [8.4, 8.5, 8.6, 11, 19, 20, 20], "at_400_°C_where_the_cycles_give_no_growth": {"left_on_each_nm2": {"N*": 5.2, "CCHCHC*": 2.4, "CCHCHCHC*": 1.4, "CCH2CH2CCCHCHC*": 0.4}}}, "optB88-vdW": {"outcomes": {"50 to 75 °C": "no growth of Ir", "100 to 450 °C": "no growth of Ir, with solid C favoured", "475 °C": "self-limited growth, with solid C favoured", "500 to 650 °C": "self-limited growth"}, "°C": [100, 150, 200, 250, 300, 350, 400], "Ir in a cycle": [0, 0, 0, 0, 0, 0, 0], "Ir from the precursor alone, with no sink for its carbon": [0, 0, 0, 0.013, 0, 0, 0], "Ir from the precursor alone, if its residues can form solids, and its carbon graphite, with no barrier": [0, 0, 0, 0.013, 0, 0, 0], "where_the_layer_swings_from_cycle_to_cycle_so_that_the_last_ones'_mean_is_given": "450 to 475 °C", "C left in broken ligands by its first dose": [8.3, 8.3, 8.4, 9.4, 16, 19, 21], "at_400_°C_where_the_cycles_give_no_growth": {"left_on_each_nm2": {"N*": 4.2, "CCHCHC*": 2.9, "CCH2CH2CCCHCHC*": 0.66, "CCHCHCHC*": 0.64}}}, "RPBE": {"outcomes": {"50 to 650 °C": "no growth of Ir"}, "°C": [100, 150, 200, 250, 300, 350, 400], "Ir in a cycle": [0, 0, 0, 0, 0, 0, 0], "Ir from the precursor alone, with no sink for its carbon": [0, 0, 0, 0, 0, 0, 0], "Ir from the precursor alone, if its residues can form solids, and its carbon graphite, with no barrier": [0, 0, 0, 0, 0, 0, 0], "C left in broken ligands by its first dose": [0, 0, 0, 0, 0, 0, 0], "at_400_°C_where_the_cycles_give_no_growth": {"left_on_each_nm2": {"N*": 3.9}, "most_limiting_step": "Ir(cod)(Cp)* → Ir(cyclo[CCHCHCHCH])(cod)* + H*, in the dose and purge of Ir(cod)Cp. Its barrier on the bare face is 0.04 eV. Made ten times faster both ways, it raises the growth a few cycles later from 7.1e-05 to 0.00025, the most of 35 tried that pile up no residue. Over the last 20 of 200 more cycles the mean growth is 0.00025 with that haste, and 7.1e-05 without."}}, "rev-vdW-DF2, if every adsorbate crowds every other": {"50 to 75 °C": "no growth of Ir", "100 to 475 °C": "no growth of Ir, with solid C favoured", "500 °C": "self-limited growth, with solid C favoured", "525 to 650 °C": "self-limited growth"}}, "one_simulated_cycle": {"about": "Cycle 10 of rev-vdW-DF2's simulation at 450 °C, on each nm². Only the largest amounts are given.", "doses": [{"dose": "Ir(cod)Cp", "gases_given_off_less_taken_up": {"H2(g)": 7.0, "Ir(cod)Cp(g)": -1.4, "N2(g)": 0.032, "HCN(g)": 0.026, "C2H2(g)": 0.018}, "left_after_its_purge": {"N*": 3.8, "CCHCHC*": 3.0, "CCHCHCHC*": 1.2}}, {"dose": "NH3", "gases_given_off_less_taken_up": {"H2(g)": 120, "NH3(g)": -80, "N2(g)": 31, "HCN(g)": 18, "C2H2(g)": 0.015}, "left_after_its_purge": {"N*": 3.9}}]}, "simulated_window_up_to_400_°C": {"rev-vdW-DF2": "none", "r²SCAN+rVV10": "none", "optB88-vdW": "none", "RPBE": "none", "agreement": "No functional has one.", "rev-vdW-DF2, if every adsorbate crowds every other": "none", "solids_within_a_cycle": "At 450 °C rev-vdW-DF2 favours solid C after Ir(cod)Cp, by 1.16 eV an atom. The model keeps such atoms on top, for another dose to remove, so a real film may be less pure, or that solid."}}